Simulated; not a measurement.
{"formula": "Ag4SiO4", "space_group": "P4_2/n", "property": "point defect", "of": {"defect": "N on O's site"}, "method": {"name": "r²SCAN supercell at one k-point, searched from several starting structures in PBEsol, corrected for its size, and set against HSE06's band edges", "program": "VASP 6.6.1, with our DFT code for the band edges and the permittivity, and pydefect 0.10.1 for the correction", "known_error": "Twenty-four acceptors' levels were 0.26 eV from measured ones on average, and mostly too deep; formation energies were 0.5 eV off for Schottky and Frenkel pairs, nearly all in halides, and a like calculation of neutral oxygen vacancies was 0.8 eV off."}, "notes": ["Charges from +1 to −1 were calculated, in a supercell of 72 atoms whose images lie 10.5 Å apart. There, at one mean-value k-point, away from Γ, VASP relaxed nine defect structures with PBEsol, and then, with r²SCAN, the best at each charge that the defect held. A relaxation stops, often at its first step in the second functional, once it is predicted to gain under 4 meV more in the first or 8 meV in the second, and that gain is counted. One that runs out of steps may have up to 50 meV left. The size correction (after Kumagai and Oba) uses a static permittivity of 8.6 to 9.1 by axis.", "Only the nearest neighbours are listed, so longer bonds may be left out.", "The remaining notes are on the crystal's structure and ground state.", "r²SCAN puts Cu's and Ag's filled d levels too high, so such a compound's gap is typically 0.8 to 1.5 eV too narrow, and can close."], "caution": "Some of these results are doubtful; see the notes after them.", "values": {"host_band_gap_eV": 1.85, "stable_charges": [0, -1], "further_charges_may_be_stable": true, "transition_levels": [{"charges": "0/-1", "above_valence_band_eV": 1.29, "below_conduction_band_eV": 0.56}], "formation_energy_with_fermi_level_at_valence_band_top_eV": {"0": 4.5, "-1": 5.78}, "formation_energy_with_fermi_level_in_mid_gap_eV": 4.5, "growth_for_these_energies": {"chemical_potentials_from_elements_at_0_K_eV": {"N": -1.03, "O": -0.42}, "in_equilibrium_with": ["N₂ gas at 1000 K and 1 bar", "solid SiO₂ from the Materials Project", "solid Ag₃O from the Materials Project"]}, "unpaired_electrons": {"0": 1, "-1": 0}, "capture_of_a_carrier": {"charge_before": -1, "captures": "hole", "zero_phonon_line_eV": 1.29, "relaxation_energy_eV": 0.31, "mean_phonon_energy_meV": 50, "huang_rhys_factor": null, "classical_barrier_to_nonradiative_capture_eV": 0.77, "emission_peak_if_radiative_eV": 0.98, "emission_width_at_300_K_eV": 0.34}}, "structure": {"origin_choice": 2, "cell": {"a": 7.415, "c": 4.758}, "sites": [["Ag", "8g", 0.0733, 0.6389, 0.208], ["Si", "2a", 0.25, 0.25, 0.25], ["O", "8g", 0.0794, 0.1871, 0.0549]], "relaxed_in": "r²SCAN", "starting_structure": "a measured one from the Crystallography Open Database"}, "ground_state": {"method": "r²SCAN", "program": "our DFT code", "energy_above_hull_meV_per_atom": 0, "magnetic_order": "none"}, "notes_on_the_results": {"notes": ["Aligned by the mean electrostatic potential, HSE06's valence-band top lies 0.68 eV below r²SCAN's, and its conduction-band bottom 0.20 eV above r²SCAN's, whose gap is 0.97 eV with the supercell's settings. Unless it is said below, a deep level stays put while those edges move, so its depth changes by that edge's shift.", "It isn't clear whether one of its orbitals shifts with a band edge from r²SCAN to HSE06, which leaves its donor level (between 1.34 and 1.85 eV below the conduction-band bottom) unsettled.", "At a charge of −1, it has 1 Si at 1.70 Å and 3 Ag at 2.05 to 2.33 Å, where O had 1 Si at 1.64 Å and 2 Ag at 2.13 Å. At a charge of 0, with one unpaired electron and 62% of the atoms' spin on one N and one Ag, it has 1 Si at 1.73 Å and 3 Ag at 2.06 to 2.28 Å, where O had 1 Si at 1.64 Å and 2 Ag at 2.13 Å.", "By these energies the crystal can't form from O₂ at 1000 K and 1 bar (−1.10 eV for O), so the growth that needs the least of that gas is taken, whether or not it is the best.", "At a charge of −1 the defect can capture a hole from the valence-band top, which frees 1.29 eV. The atoms then move, by 3.5 amu^½ Å in mass-weighted distance, and give 0.31 eV to phonons, so the emission peaks at 0.98 eV. Of that relaxation, 0.13 eV is the correction for the cell's size, mostly for the ions' polarisation beyond it. The motion and its forces are only those within the cell. By the forces that set off that motion, the phonons' mean energy is 50 meV, and so the Huang–Rhys factor is 6.1. That makes the band 0.29 eV wide at half its height in the cold, and 0.34 eV at 300 K. The two states' parabolas cross 0.77 eV up, which is the classical barrier to capture without light. Any error in HSE06's gap passes into these energies. Stiff modes rule the phonons' mean energy, and far softer ones the atoms' motion, so that Huang–Rhys factor can't be trusted. In our tests in GaN, this method's emission peaks were 0.15 to 0.9 eV too low.", "These numbers aren't settled, and are only for information. With the Fermi level at the valence-band top, the formation energy came out at 4.67 eV at a charge of +1."]}, "run_times": {"this_property": ["Our DFT code, r²SCAN single point (18 atoms, 45 k-points): 9 s on 4 vCPUs (AMD EPYC).", "Our DFT code, HSE06 single point with band energies (18 atoms, 54 k-points, bands at 2 k-points): 82 s on 16 vCPUs (AMD EPYC).", "Our DFT code, r²SCAN single point with band energies (18 atoms, 64 k-points, bands at 4 k-points): 10 s on 4 vCPUs (AMD EPYC).", "Our DFT code, r²SCAN DFPT Γ-point phonons, permittivity and Born charges with their ground state (18 atoms, 90 k-points, further k-points of its own for the field's response): 4.6 min on 4 vCPUs (Intel Xeon 6975P-C).", "pydefect, finite-size charge corrections, 16 runs: 2 to 3 s each on 4 vCPUs (AMD EPYC), summing to 41 s.", "Its runs, timed or not, include those on the perfect crystal, and any on an element, but not those behind its hull of competing phases."]}}